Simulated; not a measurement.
{"series": "Nb adatoms on faces of Co", "what_changes": "the face", "about": "These values are gathered from the members' own records, and the series may have further members that aren't given here. A pair of members is compared in the methods that have both. The methods disagree on it if two put it in opposite orders, each by more than any stated margin, and it's otherwise too close to tell if one is within that margin. Signs are counted likewise. A percentage is null where the mean size is within the margin. Agreement between methods doesn't show that they're right.", "quantities": [{"quantity": "barrier for hopping, in the easiest direction, in eV", "methods_and_checks": ["Plane-wave PAW in the DFT code. Sites and paths were searched on a learned potential that was corrected to each member's first method, and were converged in every semilocal one, while any hybrid's values are single points. A barrier for hopping is the highest saddle on the lowest route that was found from the adatom's lowest site to a copy of it, less that site's energy. On flat faces, mostly of metals, r²SCAN+rVV10's barriers have a median error of 26% against 87 measurements, which misses our mark of 20%."], "members": [{"member": "Co(0001)", "RPBE": 0.267, "r²SCAN+rVV10": 0.199}, {"member": "Co(10-10)", "RPBE": 0.168, "r²SCAN+rVV10": 0.07}, {"member": "fcc Co(100)", "note": "Its own record lists a doubt.", "RPBE": 0.561, "r²SCAN+rVV10": 0.408}, {"member": "fcc Co(111)", "RPBE": 0.284, "r²SCAN+rVV10": 0.192}], "agreement": {"margin": 0.02, "r²SCAN+rVV10 against RPBE": {"on_each_member's_sign": {"agree": 4, "disagree": 0}, "on_each_pair's_order": {"agree": 5, "disagree": 0, "too_close_to_tell": 1}, "mean_difference": -0.103, "mean_absolute_difference_as_percent_of_the_mean_size": 32.1, "mean_absolute_difference_in_changes_between_members_as_percent_of_their_mean_size": 21.8}}}, {"quantity": "adsorption energy, in eV", "methods_and_checks": ["Plane-wave PAW in the DFT code. Sites and paths were searched on a learned potential that was corrected to each member's first method, and were converged in every semilocal one, while any hybrid's values are single points. An adsorption energy is from the clean slab and the free atom, and is negative where the atom binds. Against 26 measured adsorption energies of metal atoms, nearly all on metals, r²SCAN+rVV10's median error is 26% (0.53 eV; always guessing the measured median gives 15%), and it binds too strongly in 21. That misses our mark of 10%."], "members": [{"member": "Co(0001)", "RPBE": -5.243, "r²SCAN+rVV10": -5.508}, {"member": "Co(10-10)", "RPBE": -5.633, "r²SCAN+rVV10": -5.706}, {"member": "fcc Co(100)", "note": "Its own record lists a doubt.", "RPBE": -5.378, "r²SCAN+rVV10": -4.924}, {"member": "fcc Co(111)", "RPBE": -5.361, "r²SCAN+rVV10": -5.709}], "agreement": {"margin": 0.02, "r²SCAN+rVV10 against RPBE": {"on_each_member's_sign": {"agree": 4, "disagree": 0}, "on_each_pair's_order": {"agree": 3, "disagree": 1, "too_close_to_tell": 2}, "mean_difference": -0.058, "mean_absolute_difference_as_percent_of_the_mean_size": 5.3, "mean_absolute_difference_in_changes_between_members_as_percent_of_their_mean_size": 218.9}}}]}